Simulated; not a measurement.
{"formula": "NbFe4Au", "space_group": "F-43m", "property": "magnetic ground state among collinear orders", "method": {"name": "r²SCAN", "program": "dft", "known_error": "On metals of V to Ni other than oxides and halides in our tests, it told rightly whether a magnet has a net moment or is an antiferromagnet in 82 of 96, made strong magnets' net moments 14% too large on average, and gave moments to 13 of 22 that have no magnetic order. Its competing phases and elements may have used one too. Put on one zero, their energies agreed within 0.13 meV per atom in nine of ten, but about one magnetic run in fifty ended in another state."}, "notes": ["The moments are spins alone, and a site's is that within a sphere whose radius is about 0.4 of its atom's shortest bond.", "The values with spin–orbit coupling rest on a further run, with no atom moved and the spins started along c. All the others leave it out.", "Moments that are too large can reverse the polarisation's sign, as they do in iron.", "r²SCAN puts the magnetic metals Cr, Fe and Co too low in energy beside many of their compounds, so one that has been made can seem unstable, most of all where that element is among its competing phases.", "In our tests r²SCAN made most magnetic metals' net moments too large, a few by over half. A weak moment can be several times too large, and even a large one may not be real."], "caution": "Some of these results are doubtful; see the notes after them.", "structure": {"cell": {"a": 6.87}, "sites": [["Nb", "4a", 0, 0, 0], ["Fe", "16e", 0.6261, 0.6261, 0.6261], ["Au", "4c", 0.25, 0.25, 0.25]], "relaxed_in": "r²SCAN", "starting_structure": "a calculated one from the Open Quantum Materials Database"}, "values": {"magnetic_order": "ferrimagnetic", "kind_of_order_is_decided_in_this_method": true, "net_moment_μB_per_formula_unit": 8.61, "magnetisation_T": 1.24, "site_moments_μB": {"Nb": -1.09, "Fe": 2.61}, "spin_polarisation_at_fermi_level_percent": -52, "with_spin_orbit": {"sizes_of_spin_moments_μB": {"Nb": 1.09, "Fe": 2.61}, "net_spin_moment_μB_per_formula_unit": 8.59}, "without_it_on_the_same_k_points": {"sizes_of_spin_moments_μB": {"Nb": 1.11, "Fe": 2.6}, "net_spin_moment_μB_per_formula_unit": 8.54}, "list_of_orders": [{"order": "the ground state's order (spins opposed in none of the Fe–Fe pairs at 2.41 Å, none at 2.45 Å and all of the Fe–Nb pairs at 2.85 Å)", "energy_meV_per_magnetic_atom": 0}, {"order": "spins opposed in none of the Fe–Fe pairs at 2.41 Å, half at 2.45 Å and 3/4 of the Fe–Nb pairs at 2.85 Å (0.6 μB on Nb)", "energy_meV_per_magnetic_atom": 138}, {"order": "spins opposed in none of the Fe–Fe pairs at 2.41 Å and 2/3 at 2.45 Å (no moment on Nb)", "energy_meV_per_magnetic_atom": 188}]}, "ground_state": {"method": "r²SCAN", "program": "dft", "energy_above_hull_meV_per_atom": 35}, "notes_on_the_results": {"notes": ["By their coarse meshes of k-points, the list's energies can be several meV off.", "The polarisation is averaged over about 0.1 eV, and is negative since it favours the minority spin.", "This is the lowest state found from 12 collinear starts. The list's distances and energies, per Fe, are from rougher runs with fewer k-points, on the structure relaxed from parallel spins. Some spins of a parallel start turned over by themselves, so there is no relaxed parallel state to compare with. The list leaves out further states, from +189 up."]}}